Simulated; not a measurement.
{"formula": "CuFe2S3", "space_group": "Pnma", "property": "the elastic constants, and the bulk, shear and Young's moduli", "method": {"name": "small strains, starting from the crystal as relaxed in revPBE", "program": "our DFT code", "run_in": "revPBE", "as_run": ["Our DFT code strained the relaxed crystal, in revPBE."], "in_general": "The cell is strained slightly along each independent direction, its atoms are relaxed, and the elastic constants are read from the stresses, in the ground state's own method and magnetic order. The moduli are Hill's means for a dense polycrystal at 0 K. They say how a perfect crystal gives at first, and nothing of when it yields or breaks. Our DFT code, VASP or ABINIT gives the forces and stresses, and our own scripts fit the constants to them. Outside our DFT code they also relax the atoms, and they correct VASP's stress for its cutoff."}, "notes": ["Our DFT code strained the relaxed crystal, in revPBE."], "structure": {"cell": {"a": 6.311, "b": 11.083, "c": 6.435}, "sites": [["Cu", "4c", 0.1236, 0.25, 0.0785], ["Fe", "8d", 0.134, 0.0853, 0.5805], ["S", "4c", 0.2573, 0.25, 0.4122], ["S", "8d", 0.228, 0.5846, 0.4032]], "relaxed_in": "revPBE", "starting_structure": "a measured one from the Crystallography Open Database"}, "values": {"bulk_modulus_in_GPa": 59, "shear_modulus_in_GPa": 23, "Young's_modulus_in_GPa": 61}, "notes_on_the_results": {"notes": ["Elastic constants in GPa (atoms relaxed under strains of about 1%, x along a and y in the plane of a and b): C₁₁ = 101, C₁₂ = 40.9, C₁₃ = 39.6, C₂₂ = 91.0, C₂₃ = 44.1, C₃₃ = 91.8, C₄₄ = 24.5, C₅₅ = 21.1, C₆₆ = 17.8.", "A polycrystal, by Hill's mean: bulk modulus 59.2 GPa, shear modulus 23.0 GPa, Young's modulus 61.0 GPa, Poisson's ratio 0.33."]}, "run_times": {"this_calculation": ["Our DFT code, revPBE relaxation in a fixed cell for the elastic constants, 4 runs (24 atoms, 486 k-points, spin-polarised): from 6.2 min to 15 min (both of those: 4 steps) on 32 vCPUs, summing to 42 min.", "Our DFT code, revPBE relaxation in a fixed cell for the elastic constants, 3 runs (24 atoms, 486 k-points, spin-polarised): from 8.0 min to 15 min (both of those: 5 steps) on 16 vCPUs, summing to 31 min.", "Together these used 31 vCPU-hours."]}}